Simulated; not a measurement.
{"formula": "Cs2NaAmCl6", "space_group": "Fm-3m", "property": "band gap", "method": {"name": "HSE06, without phonons or spin–orbit coupling", "program": "our DFT code", "known_error": "We have no test on such magnets, and in our tests on four magnetic dioxides of actinides HSE06 missed the measured gap by 0.3 eV on average."}, "notes": ["The least direct gap is taken within one spin.", "With americium this gap may depend on the code: in our one test, of its diiodide, VASP's was 0.4 eV narrower than our DFT code's.", "Spin–orbit coupling, which is left out, splits a partly filled f shell, and may change this gap markedly.", "The remaining notes are on the crystal's structure and ground state.", "Nearly all the compounds of Am from which the hull is built are copies of like elements' compounds, so a missing competing phase is likelier than usual.", "A partly filled 5f shell has several states in r²SCAN, and a calculation can end in one that is up to 0.1 eV per atom above the lowest, with another gap and another ranking of the magnetic orders. In our tests against measurement, r²SCAN bound trivalent americium too weakly, by about 0.8 eV for each Am atom, and tetravalent by 0.4. So it can make americium divalent where it really isn't.", "The ground state's moments on americium are the spins alone, without the orbital moments that spin–orbit coupling brings. In trivalent americium, the usual kind, the orbital moment cancels the spin, so americium may really have no moment.", "r²SCAN puts the filled 5f levels of americium too high and the empty ones too low, so the real gap may be much wider than r²SCAN's, as it was by 1.5 to 2 eV in our tests of three dioxides.", "r²SCAN+rVV10 can choose the wrong magnetic order, or give one to a crystal that really has none."], "caution": "The crystal's structure or ground state is in some doubt; see the notes after the results.", "structure": {"cell": {"a": 10.763}, "sites": [["Cs", "8c", 0.25, 0.25, 0.25], ["Na", "4a", 0, 0, 0], ["Am", "4b", 0.5, 0.5, 0.5], ["Cl", "24e", 0.2504, 0, 0]], "relaxed_in": "r²SCAN+rVV10", "starting_structure": "a guess, made by putting other elements into another crystal's structure, with its cell estimated from like compounds, by learned potentials and a fit to DFT's volumes"}, "values": {"band_gap_eV": 3.01, "gap_type": "indirect", "valence_top_at": "Γ", "conduction_bottom_at": "L", "least_direct_gap_eV": 3.08, "least_direct_gap_at": "L", "band_gap_with_spin_orbit_eV": null}, "ground_state": {"method": "r²SCAN+rVV10", "program": "our DFT code", "energy_above_hull_meV_per_atom": 0, "band_gap_eV": 0.61, "band_gap_with_spin_orbit_eV": 0.45, "magnetic_order": "ferromagnetic", "kind_of_order_is_decided_in_this_method": false}, "notes_on_the_results": {"notes": ["Both edges belong to the majority spin.", "HSE06 with spin–orbit coupling isn't set up here for magnets. The change that the coupling makes in r²SCAN+rVV10 would leave a gap of 2.85 eV, but what it does to this partly filled shell there needn't hold in HSE06.", "The remaining notes are on the crystal's structure and ground state.", "The magnetic order is undecided, since the lowest states are too close to rank with confidence.", "A distortion to a lower symmetry strains the crystal by up to 0.9% and shifts atoms by up to 0.02 Å, which is averaged out in the structure that is given."]}, "run_times": {"this_property": ["Our DFT code, HSE06 single point with band energies, 2 runs (10 atoms, 3×3×3 k-mesh, bands at 3 k-points, spin-polarised): 90 s to 2.8 min each on 16 vCPUs (Intel Xeon).", "Our DFT code, PBEsol+U single point, 2 runs (10 atoms, 2×2×2 k-mesh, spin-polarised): 5 to 9 s each on 4 vCPUs (Intel Xeon).", "Our DFT code, PBEsol+U search for the lowest filling of the orbitals (10 atoms, 2×2×2 k-mesh, spin-polarised, light settings): 21 s on 4 vCPUs (Intel Xeon).", "Together these used 71 vCPU-minutes."]}}